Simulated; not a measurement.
{"formula": "Ta6RhSb", "space_group": "Pm-3", "property": "plasma frequency and Fermi velocity", "method": {"name": "r²SCAN", "program": "The DFT code and BoltzTraP2 26.3.1", "known_error": "In our tests on 28 metals, its plasma frequencies missed the measured ones by 13% in the median and were mostly too high, most of all in the magnets Fe and FeSn, at 1.7 and 2.6 times the measured."}, "notes": ["BoltzTraP2 interpolated the bands from 4255 irreducible k-points. The sums over the Fermi surface are at 300 K, without spin–orbit coupling. The plasma frequency is Drude's, unscreened. All electrons are taken to have one mean free path λ, which isn't calculated. Correlations that make electrons heavier are left out."], "values": {"plasma_frequency_eV": 2.54, "rms_fermi_velocity_1e5_m_per_s": 2.0, "resistivity_times_mean_free_path_1e-16_ohm_m2": 18.3}, "structure": {"cell": {"a": 5.215}, "sites": [["Ta", "6f", 0.2467, 0, 0.5], ["Rh", "1a", 0, 0, 0], ["Sb", "1b", 0.5, 0.5, 0.5]], "relaxed_in": "r²SCAN", "starting_structure": "a calculated one from the Open Quantum Materials Database"}, "ground_state": {"method": "r²SCAN", "program": "dft", "energy_above_hull_meV_per_atom": 91, "magnetic_order": "none"}, "notes_on_the_results": {"notes": ["On their own k-mesh, these sums have 1.10 states per eV and atom at the Fermi level."]}, "run_times": {"this_property": ["r²SCAN single point with band energies, 2 runs (8 atoms, 432 k-points): 17 s (bands at 38 k-points) and 25 s (bands at 90 k-points) on 4 vCPUs (Intel Xeon).", "r²SCAN single point with band energies, 11 runs (8 atoms, 432 k-points): from 12 s (bands at 320 k-points) to 34 s (bands at 1,418 k-points) on 16 vCPUs (Intel Xeon), summing to 3.5 min.", "BoltzTraP2, band interpolation and Boltzmann transport, 5 runs (8 atoms, 6 bands): from 4 s (226 irreducible k-points) to 24 s (1,482 irreducible k-points) on 4 vCPUs (AMD EPYC), summing to 46 s.", "BoltzTraP2, band interpolation and Boltzmann transport (8 atoms, 6 bands, 4,255 irreducible k-points): 2.6 min on 32 vCPUs (AMD EPYC).", "Together these used 2.4 vCPU-hours."]}}